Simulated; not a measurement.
{"formula": "CaNi4B4", "space_group": "P4_2/n", "property": "optical response and colour of a metal", "method": {"name": "r²SCAN", "program": "dft", "known_error": "In our tests on 21 metals, its reflectance near 633 nm missed the measured one by 4 percentage points in the median, but by 19 to 28 in copper, TiN and AuAl₂, and in an earlier test by 38 in VN."}, "notes": ["The spectrum is that of independent particles, without local fields or spin–orbit coupling. The free electrons' damping isn't calculated, but taken as 0.1 eV. The transitions between bands are smeared by 0.1 eV, and their lifetimes, which would smooth peaks and dips, are left out.", "A reflectance is a flat surface's at normal incidence, and the colour is that of its mirror reflection in daylight. They and ε are means over polarisations. The film is free-standing and has that mean ε, and the sunlight is AM1.5G. The sphere is far smaller than the wavelength, and a value for a range is a mean over photon energy.", "The lowest plasmon is taken as the first energy at which ε₁ rises through zero with an ε₂ under 2, or under 5 if that zero is sharp. The strongest peak of energy loss can lie far higher. Over 8 eV ε₁ often grazes zero, so the plasmon can be many eV wide, and another zero could have counted. Its energy hasn't been tested against measurement."], "values": {"unscreened_plasma_energy_of_free_electrons_eV": 3.82, "least_unscreened_plasma_energy_over_polarisations_eV": 3.56, "polarisation_of_plasmon_and_onset": "along c", "lowest_plasmon_eV": 18.08, "interband_onset_eV": null, "reflectance_percent": {"450 nm": 47, "550 nm": 47, "633 nm": 50, "650 nm": 51}, "permittivity_at_633_nm": {"ε1": -0.84, "ε2": 14}, "interband_ε2": {"0.5 eV": 65, "0.75 eV": 43, "1 eV": 31, "1.25 eV": 21, "1.5 eV": 14, "2 eV": 14, "3 eV": 9.4, "5 eV": 6.6}, "plasmonic_quality_−ε1/ε2_at_633_nm": 0.06, "colour_CIELAB": {"L*": 75, "a*": 1, "b*": 1, "C*": 2}, "sunlight_absorbed_by_an_opaque_piece_percent": 43, "daylight_through_a_10_nm_film_percent": 32, "width_of_hyperbolic_range_eV": 0.0, "absorption_of_a_small_sphere_in_water_um2_per_um3": {"400 to 700 nm": 21, "700 to 1350 nm": 6.8}, "mean_interband_ε2_from_800_to_2500_nm": 32}, "structure": {"origin_choice": 2, "cell": {"a": 7.048, "c": 3.762}, "sites": [["Ca", "2a", 0.25, 0.25, 0.25], ["Ni", "8g", 0.1096, 0.6386, 0.1439], ["B", "8g", 0.0485, 0.9181, 0.1462]], "relaxed_in": "r²SCAN", "starting_structure": "a calculated one from the Alexandria database"}, "ground_state": {"method": "r²SCAN", "program": "dft", "energy_above_hull_meV_per_atom": 51, "magnetic_order": "none"}, "notes_on_the_results": {"notes": ["The free electrons' plasma energy is 3.82 eV (3.6 across c and 4.3 along c). The plasmon is given for light polarised along c, where the crystal conducts best. That polarisation's ε₁ first rises through zero at 2.29 eV, but with an ε₂ of 12 that is too damped to count as a plasmon. The lowest zero that is sharp, or has little loss, is the plasmon at 18.08 eV.", "For light polarised along c, the ε₂ of the transitions between bands is already over 1 at 0.3 eV, the lowest energy that is looked at, so no onset is given. A clear window, in which it stays under 1 just above the plasmon, is looked for only where the plasmon lies under 5 eV.", "At 633 nm, by axis, ε is 0.27 + 16i across c and −3.1 + 11i along c.", "The absorption of a small sphere of it in water has no strong, clear peak between 0.5 and 5 eV, but rises to 58 μm² per μm³ by 5 eV. The sphere's plasmon needs ε₁ near −3.5 and a small ε₂.", "From 4.06 eV to 4.91 eV, ε₁ is negative for one polarisation and positive for another, and that is the widest of several such stretches. But to count as hyperbolic it has to be larger in size than ε₂ in both, and no such range is 0.05 eV wide. Within that stretch it comes nearest at 4.44 eV, where ε is 0.77 + 7.2i across c and −0.96 + 8.2i along c."]}, "run_times": {"this_property": ["r²SCAN single point with independent-particle optics (18 atoms, 288 k-points, 72-point k-mesh for the optics, 209 bands, k·p interpolation between the k-points): 99 s on 4 vCPUs (AMD EPYC)."]}}